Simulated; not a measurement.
{"fragment": "Ir(CH2CCH2)(CO)3", "formula": "IrC6H4O3", "covered_by": "CH3C*, 10 in the cell, or 6.2 a nm²", "face": "Ir(111)", "about": "Part of a network of reactions for the thermal atomic layer deposition of Ir on itself. The slab was cut from the crystal at rev-vdW-DF2's lattice (a = 3.859 Å), and is 11.1 Å thick, with its lowest 67% of atoms held. In rev-vdW-DF2's tests of this slab with Cl, CO and an adatom, a finer k-mesh than the energies' moved an energy of adsorption by up to 0.02 eV (1.0%), a wider cell (where the site was the same) by 0.05 eV (2.3%), and more held layers by 0.06 eV (2.9%), where the percentages are of those energies' mean size.", "method": "Plane-wave PAW DFT in our DFT code. rev-vdW-DF2 made the structures and vibrations, from starts that learned potentials proposed, and r²SCAN+rVV10, optB88-vdW and RPBE are single points on those structures. optB88-vdW is close kin to rev-vdW-DF2, so their agreement shows little. RPBE has no dispersion, so it binds large fragments too weakly, to the slab and to each other. A star marks what is adsorbed. Energies are electronic, with no zero-point energy unless they say so. PET-MAD ran with D3 dispersion. The slab is Ir150, with its lowest 100 atoms held, in a cell of 1.61 nm² by 30 Å, with a dipole correction. Its k-mesh is 2×2 shifted for structures and 3×3 shifted for energies, which are extrapolated from a Gaussian smearing of 0.2 eV. Each energy had a search for lower electronic states. rev-vdW-DF2's also tested for a magnet, and the other methods have spin only where it found one. In a bond or a structure the slab's atoms are marked (s) and the layer's (l), and z is from the slab's highest atom under the layer alone. Atoms count as bonded within 1.22 times the sum of their covalent radii plus 0.1 Å, and hollows of different stacking aren't told apart. Wavenumbers are with the slab held still, so by the reduced mass the stretch of a bond to one of its atoms is too low, by up to about half where that atom is much the lighter. The layer is held still too, so the stretch of a heavy atom's bond to one of its light atoms can be several times too low. The layer's copies are spectators, and whatever the equation names is added to them. Every structure has that same count, which stay whole on the slab but are arranged anew, and its energy is taken against the layer alone, as its own search arranged it, which needn't be the lowest way. What is added can squeeze the spectators into the rest of a small cell, which can cost more than on a wide face at this coverage. Only a metal atom that is added, bare or in a complex, may bond to spectators, and not if one of its ligands is their like. Any other bond to one counts as another species, and so as another step. Whether such a layer would form, or last at a process's temperature, isn't tested here.", "the_layer_alone_in_rev-vdW-DF2": {"copies_by_their_bonds": {"C to 3 Ir": 10}}, "known_errors": ["Against 9 binding energies of H, O and small molecules on Ru, Rh and Ir, derived from measurements, the mean absolute error was 0.33 eV (29% of the mean size) in rev-vdW-DF2, 0.49 (43%) in r²SCAN+rVV10, 0.33 (29%) in optB88-vdW and 0.29 (25%) in RPBE. In rev-vdW-DF2, all of them were too strong. RPBE's error is mostly that of NH₃ and two alkanes, which it binds too weakly or not at all. In rev-vdW-DF2, 7 differences between them of over 0.2 eV (0.61 on average) were 25% off, and 100% had the right sign. So rev-vdW-DF2 missed our pass mark (0.2 eV and 25%, with differences under 50% off and 85% right in sign). Trends between faces are barely tested. No measured case had a halogen, a precursor or a large ligand, or was on Mo or a compound.", "In all 26 whole reactions that were checked against tabulated enthalpies (of metal halides, carbonyls and RuO₄), all four methods put the way from the gaseous precursor to the film too far uphill, by a mean 1.6 to 1.9 eV a molecule (47% to 57% of the mean size). Their spread doesn't show this error, and how it's shared among the steps is unknown.", "That check is of clean faces. Among spectators only two values were checked, water's binding among O on Ru and CO's barrier to burning among O on Rh (with 0.44 of a layer, against the measured 0.5), and the mean absolute error was 0.18 eV (20% of the mean size) in rev-vdW-DF2, 0.33 (37%) in r²SCAN+rVV10, 0.18 (21%) in optB88-vdW and 0.27 (30%) in RPBE. These are too few for a pass.", "A lower arrangement may exist. A fragment that is no step's reactant has seldom had such a start.", "Of 161 random states and tops on covered faces, a search twice as long from another seed found one lower by over 0.1 eV for 29 (18%), by 1.12 eV at most, and only a higher one for 25. It found one for 1 of the 2 that had none.", "In 14 random cases with no spin in the narrower cells, VASP's r²SCAN+rVV10 gave the saddles' heights over their two ends within 0.008 eV of this program's on average (1.0% of their mean size), and 0.04 eV at worst."], "search": "The learned potential PET-MAD relaxed 73 starts, and then 48 changes to the lowest. Some were set aside, as it broke up (9 starts); two spectators came within bonding distance (5 starts); it bonded to a spectator (1 start). Another learned potential relaxed the lowest again. DFT relaxed 4 of the proposed structures. The given state is from one that was taken from the path of a step.", "reaction": "Ir(solid) + 6 CH4(g) + 3 H2O(g) → Ir(CH2CCH2)(CO)3* + 13 H2(g)", "its_energy_eV": {"covered": {"rev-vdW-DF2": 8.08, "r²SCAN+rVV10": 8.69, "optB88-vdW": 7.85, "RPBE": 11.89, "range": "4.04 eV, 44% of their mean size (0.84 eV without RPBE)", "signs": "agree"}, "clean": {"rev-vdW-DF2": 6.02, "r²SCAN+rVV10": 6.63, "optB88-vdW": 5.82, "RPBE": 8.32}}, "rise_from_the_clean_face_eV": {"rev-vdW-DF2": 2.07, "r²SCAN+rVV10": 2.06, "optB88-vdW": 2.03, "RPBE": 3.56, "range": "1.53 eV, 63% of their mean size (0.04 eV without RPBE)", "signs": "agree"}, "in_rev-vdW-DF2": {"bonded": "Ir to 3 Ir; C to 2 Ir; C to 1 Ir (×3)", "bonded_on_the_clean_face": "Ir to 3 Ir; C to 1 Ir (×5)", "bonds_to_the_slab_Å": {"Ir1–Ir(s)": [2.6, 2.85, 2.95], "C5–Ir(s)": [2.08, 2.15], "C6–Ir(s)": [2.12], "C9–Ir(s)": [2.01], "C13–Ir(s)": [1.91]}, "own_bonds_Å": {"Ir1–C2": 2.17, "C2–C5": 1.49, "C5–C6": 1.5, "Ir1–C9": 2.02, "C9–O10": 1.19, "Ir1–C11": 1.87, "C11–O12": 1.16, "Ir1–C13": 2.26, "C13–O14": 1.19}, "bader_charge_e": -0.74, "bader_charges_e": {"Ir1": 0.45, "C2": -0.11, "C5": -0.19, "C6": -0.11, "C9": 0.8, "O10": -1.13, "C11": 0.95, "O12": -1.12, "C13": 0.81, "O14": -1.12}, "work_function_eV": {"the_layer_alone": 3.83, "with_it": 4.27}, "wavenumbers_cm-1": "52 58 71 92 110 124 130 170 215 257 277 314 332 376 407 432 456 463 468 488 496 514 534 561 590 667 680 942 971 989 1043 1102 1134 1372 1388 1721 1781 1977 2920 2952 2970 2998", "to_the_nearest_spectators_Å": ["H7–H(l) 1.82", "H3–H(l) 2.06", "H8–H(l) 2.09"], "structure_Å": "Ir1 0.00 0.00 2.16; C2 0.93 -1.89 2.67; H3 0.03 -2.52 2.78; H4 1.44 -1.84 3.65; C5 1.83 -2.39 1.60; C6 3.07 -3.18 1.89; H7 3.86 -2.67 2.45; H8 2.86 -4.15 2.37; C9 1.11 1.67 1.98; O10 1.56 2.39 2.82; C11 -0.18 0.17 4.01; O12 -0.32 0.22 5.16; C13 -2.02 1.01 2.04; O14 -2.72 1.04 3.00; Ir(s) -0.37 -0.98 -0.22; Ir(s) -1.74 1.35 0.19; Ir(s) 1.05 1.49 -0.03; Ir(s) 1.03 -3.25 -0.11; Ir(s) 2.37 -0.97 0.08; Ir(s) 3.70 -3.38 -0.13; H(l) 3.47 -1.09 3.25; H(l) -0.75 -4.39 3.16; H(l) 1.30 -5.33 3.12"}, "doubts": ["Some of these results are doubtful; see the notes after them."], "notes_on_the_results": {"doubts": ["In rev-vdW-DF2 1 of 4 starts of Ir(CH2CCH2)(CO)3* didn't stay as they were. The lowest of those became Ir(CH2CCH2)(CO)2* + CO*, 0.12 eV below the given state, which may be short-lived.", "In rev-vdW-DF2 2 of 4 starts of Ir(CH2CCH2)(CO)3* on the clean face didn't stay as they were. The lowest of those became Ir(CH2CCH2)(CO)2* + CO*, 0.19 eV below the given state, which may be short-lived."]}, "run_times": ["a search for a fragment's layers with the learned potential PET-MAD (250 atoms): 7,870 s on 16 vCPUs (Intel Xeon).", "anneals by molecular dynamics, and relaxations with a learned potential, and not DFT (200 atoms): 64 s on one shared H100.", "relaxations with a learned potential, and not DFT, 2 runs (200 to 214 atoms): 1 to 3 s each on one shared H100.", "rev-vdW-DF2 relaxation of a slab in our DFT code, 8 runs (200 to 214 atoms): 262 to 902 s each on 16 vCPUs (AMD EPYC, Intel Xeon).", "a run of our DFT code that needed more memory, 2 runs (200 atoms): 386 to 539 s each on 16 vCPUs (Intel Xeon).", "rev-vdW-DF2 single point on a slab in our DFT code, with a search for lower electronic states, 3 runs (200 to 214 atoms): 678 to 1,412 s each on 32 vCPUs (AMD EPYC, Intel Xeon).", "a search for a fragment's poses with the learned potential PET-MAD (164 atoms): 2,476 s on 16 vCPUs (AMD EPYC).", "a search for a fragment's poses among spectators with the learned potential PET-MAD (214 atoms): 1,550 s on 16 vCPUs (AMD EPYC).", "r²SCAN+rVV10 single point on a slab in our DFT code, with a search for lower electronic states (200 atoms): 778 s on 16 vCPUs (AMD EPYC).", "optB88-vdW single point on a slab in our DFT code, with a search for lower electronic states (200 atoms): 204 s on 16 vCPUs (AMD EPYC).", "RPBE single point on a slab in our DFT code, with a search for lower electronic states (200 atoms): 227 s on 16 vCPUs (AMD EPYC).", "rev-vdW-DF2 single point on a slab in our DFT code, with a search for lower electronic states (200 atoms): 215 s on 16 vCPUs (AMD EPYC).", "rev-vdW-DF2 force constants of an adsorbate by finite differences in our DFT code, 3 runs (214 atoms): 2,305 to 4,439 s each on 16 vCPUs (Intel Xeon).", "r²SCAN+rVV10 single point on a slab in our DFT code, with a search for lower electronic states (214 atoms): 388 s on 32 vCPUs (AMD EPYC).", "optB88-vdW single point on a slab in our DFT code, with a search for lower electronic states (214 atoms): 132 s on 32 vCPUs (AMD EPYC).", "RPBE single point on a slab in our DFT code, with a search for lower electronic states (214 atoms): 120 s on 32 vCPUs (AMD EPYC)."]}